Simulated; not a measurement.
{"material": "P4/mmm PdHg(110) on P-6m2 TaN(10-11)", "family": "joints between two conductors", "design": {"substrate": "TaN P-6m2", "film": "PdHg", "fit": 1}, "method": "One abrupt interface between two stoichiometric slabs in vacuum, at 0 K, with the film strained to the substrate. Indices are on the axes of each space group's standard setting. Each crystal was relaxed beforehand in r²SCAN+rVV10 in VASP. The learned potential PET-MAD ranked its faces and endings, and with D3 chose the arrangement, and but for magnetic metals and some other magnets set the film's thinning and inner displacements and each slab's far face, which DFT holds as they are. r²SCAN+rVV10 in our DFT code (PAW, 480 eV, dipole correction) relaxed up to 6 Å on each side of the interface, and the same atoms of each slab alone, for up to three pairs of endings. The values are those of the pair with the highest work of separation less the cost of its two cuts, which is the potential's less what the bare slabs gain in DFT.", "check_against_measurements": {"summary": "The works were compared with published values for 30 pairs. The 6 pairs of solid elements, whose values rest on estimated surface energies, were 0.27 J/m² off (root mean square), but the 24 of a metal on a carbide, nitride or boride, mostly measured as liquid drops and then raised by 28% (the median by which the solid metals' calculated surface energies exceed their liquids' measured surface tensions), were 1.3 J/m² too high on average, and their differences hardly beat predicting none (1.15 against 1.26 J/m²). The work functions of 41 faces, nearly all of elements, were 0.31 eV off, and 0.11 eV too low on average. Works between other compounds, and the distance, are unchecked. About a fifth of the library was added after this comparison: most of its magnets, ordered alloys and semimetals, every crystal of over 24 atoms, and those with Pr, Nd or a noble gas.", "properties": {"work of separation": {"bar": "missed, with an error in a change of 1.18 J/m², against a bar of 0.45 and 1.44 for predicting no change", "least_change_taken_as_resolved": "1.45 J/m²"}, "contact potential": {"bar": "missed, with an error in a change of 0.41 eV, against a bar of 0.30 and 0.82 for predicting no change", "least_change_taken_as_resolved": "0.45 eV"}}}, "warnings": ["Nothing tests whether the two crystals would react, or whether this interface could be grown. Other faces, endings or oxygen contents can give very different values."], "substrate": {"formula": "TaN", "space_group": "P-6m2", "lattice_lengths_A": [2.931, 2.931, 2.881], "face": "(10-11)", "cells_in_the_ending": 1, "outer_planes_before_relaxing": "Ta, N at 0.3 Å, Ta at 1.9 Å, N at 2.2 Å", "bare_work_function_eV": 4.27}, "film": {"formula": "PdHg", "space_group": "P4/mmm", "lattice_lengths_A": [3.03, 3.03, 3.791], "face": "(110)", "cells_in_the_ending": 1, "outer_planes_before_relaxing": "PdHg, PdHg at 2.1 Å", "note": "The lattice lengths are the unstrained crystal's, and the bare levels the strained film's.", "bare_work_function_eV": 4.44}, "fit": "2 cells of PdHg(110) on 3 of TaN(10-11), with [1-1-1] along [1-10-1], in 33.8 Å² and 66 atoms; the film is strained by +2.6% and +1.3% in the plane and −2.4% along its normal", "values": {"work_of_separation_J_per_m2": 3.38, "shortest_distance_across_A": 2.59, "contact_potential_eV": 0.17}, "standard_errors": {}, "definitions": {"work_of_separation_J_per_m2": "The energy to part the interface into two relaxed slabs, with the film still strained.", "shortest_distance_across_A": "The shortest distance between an atom of the substrate and one of the film.", "contact_potential_eV": "The film's work function less the substrate's, on the bare faces that join."}, "search": ["the learned potential PET-MAD, with D3's dispersion, relaxed 32 placings, and has a work of separation of 3.17 J/m² for this one", "TaN ends, before relaxing and in one cell of its face, in Ta, N at 0.3 Å, Ta at 1.9 Å, N at 2.2 Å", "PdHg ends, before relaxing and in one cell of its face, in PdHg, PdHg at 2.1 Å", "PdHg's (110) is (100) on the fcc-like axes that are often used for it"], "other_endings": [], "bonding": "shortest distance across 2.59 Å (Pd–Ta, the film's atom first); contacts within 1.17 times their covalent radii and 0.7 Å of both atoms' shortest: Pd–Ta 11.9 per nm² at 2.59–2.96 Å, Hg–Ta 11.9 per nm² at 3.02–3.09 Å", "structure": {"cell_A": [[4.396, 3.839, 0.0], [-4.396, 3.839, 0.0], [0.0, 0.0, 38.4]], "symbols": "N Ta N Ta N Ta N Ta N Ta N Ta N Ta N Ta N Ta N Ta N Ta N Ta N Ta N Ta N Ta N Ta N Ta N Ta N Ta N Ta N Ta Pd Hg Pd Hg Pd Hg Pd Hg Pd Hg Pd Hg Pd Hg Pd Hg Pd Hg Pd Hg Pd Hg Pd Hg", "substrate_atoms": 42, "positions_from_the_learned_potential_A": [[-2.93, 2.99, 6.9], [0.0, 5.33, 7.15], [1.47, 4.75, 8.73], [-2.93, 3.11, 9.03], [0.0, 6.43, 10.65], [1.47, 4.8, 10.93], [-0.0, 4.29, 12.52], [0.0, 6.48, 12.83], [1.46, 5.98, 14.4], [-0.0, 4.34, 14.74], [4.39, 3.84, 16.31], [1.46, 6.03, 16.64], [-0.0, 5.56, 18.11], [-1.49, 3.86, 18.56], [2.93, 2.99, 6.9], [1.47, 1.49, 7.15], [-1.46, 4.75, 8.73], [2.93, 3.11, 9.03], [1.47, 2.59, 10.65], [-1.46, 4.8, 10.93], [-2.93, 4.29, 12.52], [1.47, 2.65, 12.83], [-1.47, 5.98, 14.4], [-2.93, 4.34, 14.73], [1.46, 3.84, 16.34], [-1.47, 6.03, 16.66], [1.46, 1.7, 18.13], [-4.37, 3.86, 18.57], [-0.0, 2.99, 6.9], [-1.46, 1.49, 7.15], [0.0, 0.91, 8.73], [0.0, 3.11, 9.03], [-1.47, 2.59, 10.65], [0.0, 0.96, 10.93], [2.93, 4.29, 12.52], [-1.47, 2.65, 12.83], [-0.0, 2.14, 14.4], [2.93, 4.34, 14.74], [-1.46, 3.84, 16.31], [0.0, 2.19, 16.66], [-1.47, 1.72, 18.11], [1.46, 3.92, 18.61], [-2.91, 3.88, 31.17], [-0.71, 5.79, 31.5], [3.68, 3.88, 29.24], [1.48, 5.8, 29.21], [-2.92, 3.88, 27.14], [-0.72, 5.8, 27.15], [3.7, 3.87, 25.06], [1.48, 5.79, 25.08], [-2.92, 3.88, 23.01], [-0.7, 5.79, 22.96], [3.34, 3.87, 20.9], [1.47, 6.07, 20.74], [1.49, 3.88, 31.17], [-0.71, 1.95, 31.5], [-0.71, 3.88, 29.24], [1.48, 1.96, 29.21], [1.48, 3.88, 27.14], [-0.72, 1.96, 27.15], [-0.74, 3.87, 25.06], [1.48, 1.97, 25.07], [1.48, 3.89, 23.05], [-0.74, 1.95, 22.96], [-0.39, 3.86, 20.89], [1.49, 1.78, 20.84]], "relaxed_positions_A": [[-2.93, 2.99, 6.9], [0.0, 5.33, 7.15], [1.47, 4.75, 8.73], [-2.93, 3.11, 9.03], [0.0, 6.43, 10.65], [1.47, 4.8, 10.93], [0.0, 4.29, 12.52], [0.0, 6.48, 12.83], [1.47, 5.97, 14.42], [-0.0, 4.32, 14.74], [4.39, 3.81, 16.32], [1.47, 6.0, 16.63], [0.0, 5.52, 18.11], [-1.49, 3.81, 18.57], [2.93, 2.99, 6.9], [1.47, 1.49, 7.15], [-1.46, 4.75, 8.73], [2.93, 3.11, 9.03], [1.47, 2.59, 10.65], [-1.46, 4.8, 10.93], [-2.93, 4.29, 12.52], [1.47, 2.65, 12.83], [-1.47, 5.97, 14.42], [-2.93, 4.32, 14.73], [1.47, 3.81, 16.35], [-1.47, 6.0, 16.66], [1.47, 1.64, 18.14], [-4.37, 3.81, 18.57], [-0.0, 2.99, 6.9], [-1.46, 1.49, 7.15], [0.0, 0.91, 8.73], [0.0, 3.11, 9.03], [-1.47, 2.59, 10.65], [0.0, 0.96, 10.93], [2.93, 4.29, 12.52], [-1.47, 2.65, 12.83], [0.0, 2.13, 14.42], [2.93, 4.32, 14.74], [-1.46, 3.81, 16.32], [0.0, 2.16, 16.66], [-1.46, 1.68, 18.1], [1.47, 3.91, 18.62], [-2.92, 3.96, 31.2], [-0.72, 5.87, 31.53], [3.68, 3.96, 29.27], [1.48, 5.88, 29.24], [-2.92, 3.96, 27.17], [-0.72, 5.88, 27.18], [3.68, 3.95, 25.1], [1.47, 5.88, 25.12], [-2.92, 3.96, 23.07], [-0.69, 5.88, 22.98], [3.34, 3.96, 20.92], [1.47, 6.15, 20.75], [1.48, 3.96, 31.2], [-0.72, 2.03, 31.53], [-0.72, 3.96, 29.27], [1.48, 2.04, 29.24], [1.47, 3.96, 27.17], [-0.72, 2.04, 27.18], [-0.73, 3.95, 25.1], [1.47, 2.04, 25.1], [1.47, 3.99, 23.09], [-0.76, 2.04, 22.98], [-0.4, 3.96, 20.92], [1.47, 1.88, 20.89]], "largest_force_eV_per_A": 0.033}, "run_times": ["structure search with the learned potential PET-MAD and D3 (66 atoms): 83 s on 16 vCPUs (AMD EPYC).", "r²SCAN+rVV10 relaxation of a slab in our DFT code, 3 runs (24 to 66 atoms): 73 to 205 s each on 16 vCPUs (AMD EPYC, Intel Xeon).", "r²SCAN+rVV10 single point of a slab in our DFT code, 3 runs (24 to 66 atoms): 61 to 120 s each on 16 vCPUs (AMD EPYC, Intel Xeon)."]}